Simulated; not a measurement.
{"formula": "Cs5RbF6", "space_group": "C2/m", "property": "orbital make-up of the electronic states", "method": {"name": "r²SCAN, with Löwdin's projections of the states", "program": "our DFT code", "known_error": "In our tests on 61 crystals, our DFT code and VASP agreed within 0.05 eV on a centre and 1 point on a share nine times in ten, but another choice of orbitals often changes a share by 10 to 60% of itself, and typically moves a centre by 0.1 eV, or by 0.3 for an early metal's d and 0.7 for a metal's p."}, "notes": ["Our DFT code projects the states on free atoms' orbitals, made orthogonal by Löwdin's method, and our own script averages over energy, so counts and shares are approximate.", "A shell's centre is the mean energy of the middle 80% of its filled states, over all its element's atoms, and its marks are the means around their 10% and 90% points. Its count includes its share of the bonds, so a formally empty shell has one too.", "What a shell has below the lowest energy that is counted, as in the 2s bands of N, O and F, is left out, so its count can be short.", "Energies are from the valence-band top, and states are counted down to −12 eV, or −17 for Cs 5p and Rb 4p. A shell may have gaps between its marks, so its centre is a mean and needn't be a level. Weight in a distant band can pull a mark far out, and the centre too.", "The shares of the highest filled and the lowest empty state are means over any states that are degenerate with them. Those within 0.3 eV can differ, since a flatter band nearby can outweigh that state.", "The empty d shell of Cs isn't projected on, so the other atoms' shares take in part of that weight.", "These states are calculated without spin–orbit coupling, which would split Cs 5p and Rb 4p.", "The remaining notes are on the crystal's structure and ground state.", "The gap of a halide in r²SCAN is typically 25 to 35% too narrow, by our tests."], "caution": "Some of these results are doubtful; see the notes after them.", "structure": {"cell": {"a": 7.291, "b": 12.625, "c": 7.285, "beta": 109.5}, "sites": [["Cs", "2a", 0, 0, 0], ["Cs", "4g", 0, 0.3328, 0], ["Cs", "4h", 0, 0.1666, 0.5], ["Rb", "2d", 0, 0.5, 0.5], ["F", "4i", 0.2604, 0, 0.7447], ["F", "8j", 0.2418, 0.3394, 0.7437]], "relaxed_in": "r²SCAN", "starting_structure": "a calculated one from the Alexandria database"}, "values": {"filled_shells": {"Cs 5p": {"electrons_per_atom": 5.9, "centre_eV": -5.4, "lower_mark_eV": -5.9, "upper_mark_eV": -4.7}, "Rb 4p": {"electrons_per_atom": 6.0, "centre_eV": -7.77, "lower_mark_eV": -7.8, "upper_mark_eV": -7.8}, "F 2p": {"electrons_per_atom": 5.9, "centre_eV": -0.49, "lower_mark_eV": -0.9, "upper_mark_eV": -0.2}}, "shares_within_0.3_eV_of_the_valence_band_top_percent": {"F 2p": 93, "the rest": 7}, "shares_within_0.3_eV_of_the_conduction_band_bottom_percent": {"F 2p": 1, "the rest": 99}, "shares_of_the_highest_filled_state_percent": {"F 2p": 91, "the rest": 9}, "shares_of_the_lowest_empty_state_percent": {"the rest": 100}}, "ground_state": {"method": "r²SCAN", "program": "our DFT code", "energy_above_hull_meV_per_atom": 4, "magnetic_order": "none"}, "notes_on_the_results": {"notes": ["The highest energy at which Cs 5p holds most of the states is −4.90 eV, and the next band begins 4.05 eV above that. The highest energy at which Rb 4p holds most of the states is −7.75 eV, and the next band begins 1.55 eV above that.", "The rest of the states lies in shells that aren't named, such as most elements' outer s, or in no orbital, as between the atoms. At the conduction-band bottom it is so large that the named shells are a poor description. Most metals' empty p shells aren't projected on, so their neighbours' counts and shares take in part of that weight."]}, "run_times": {"this_property": ["Our DFT code, r²SCAN single point with density of states (12 atoms, 4×4×4 k-mesh, 648-point k-mesh for the density of states): 50 s on 16 vCPUs (Intel Xeon)."]}}